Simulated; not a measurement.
{"formula": "Pd6Cu5Sb", "space_group": "Cmmm", "property": "plasma frequency and Fermi velocity", "method": {"name": "r²SCAN", "program": "The DFT code and BoltzTraP2 26.3.1", "known_error": "In our tests on 28 metals, its plasma frequencies missed the measured ones by 13% in the median and were mostly too high, most of all in the magnets Fe and FeSn, at 1.7 and 2.6 times the measured."}, "notes": ["BoltzTraP2 interpolated the bands from 1428 irreducible k-points. The sums over the Fermi surface are at 300 K, without spin–orbit coupling. The plasma frequency is Drude's, unscreened. All electrons are taken to have one mean free path λ, which isn't calculated. Correlations that make electrons heavier are left out."], "structure": {"cell": {"a": 4.091, "b": 12.208, "c": 6.701}, "sites": [["Pd", "4k", 0, 0, 0.2425], ["Pd", "8n", 0, 0.3327, 0.2431], ["Cu", "2b", 0.5, 0, 0], ["Cu", "4i", 0, 0.1678, 0], ["Cu", "4j", 0, 0.1754, 0.5], ["Sb", "2c", 0.5, 0, 0.5]], "relaxed_in": "r²SCAN", "starting_structure": "a calculated one from the Open Quantum Materials Database"}, "values": {"plasma_frequency_eV": 4.81, "rms_fermi_velocity_1e5_m_per_s": 6.6, "resistivity_times_mean_free_path_1e-16_ohm_m2": 14.8, "lowest_plasma_frequency_eV": 4.06, "highest_plasma_frequency_eV": 5.63, "resistivity_times_mean_free_path_along_best_axis_1e-16_ohm_m2": 11.5, "resistivity_times_mean_free_path_along_worst_axis_1e-16_ohm_m2": 19.5}, "ground_state": {"method": "r²SCAN", "program": "dft", "energy_above_hull_meV_per_atom": 0, "magnetic_order": "none"}, "notes_on_the_results": {"notes": ["The plasma frequency is 5.63 eV along c, 4.60 along a and 4.06 along b, with a root mean square of 4.81. On their own k-mesh, these sums have 0.28 states per eV and atom at the Fermi level.", "The resistivity times λ is 11.5 × 10⁻¹⁶ Ω m² along c, 15.7 along a and 19.5 along b, with a harmonic mean of 14.8."]}, "run_times": {"this_property": ["r²SCAN single point with band energies, 8 runs (12 atoms, 300 k-points): from 11 s (bands at 88 k-points) to 36 s (bands at 551 k-points) on 16 vCPUs (AMD EPYC), summing to 3.2 min.", "BoltzTraP2, band interpolation and Boltzmann transport, 4 runs (12 atoms, 6 bands): from 5 s (88 irreducible k-points) to 16 s (1,428 irreducible k-points) on 4 vCPUs (AMD EPYC), summing to 33 s.", "Together these used 53 vCPU-minutes."]}}